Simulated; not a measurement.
{"formula": "NdFeSi2", "space_group": "Cmcm", "property": "magnetic ordering temperature, exchange couplings and magnons", "method": {"name": "r²SCAN linear response, with a classical Monte Carlo", "program": "Our DFT code and UppASD 6.0.2"}, "notes": ["The spins are turned slightly, with all the electrons free to relax, and the energy is mapped on E = −Σ J e·e over pairs of unit vectors, so a positive J favours parallel spins.", "The response is on a k-mesh of 360 points, with 172 empty bands and a smearing of 0.1 eV.", "The model leaves out anisotropy, which can hold a collinear order against a small gain.", "The Curie–Weiss temperature is much rougher than an ordering temperature, and can have the wrong sign where couplings compete.", "A coupling's neighbours are the number of such pairs that an atom of its first site has, on average.", "The remaining notes are on the crystal's structure and ground state.", "A real form can lie above another if it is made at high pressure or temperature. DFT can also misrank two forms, as r²SCAN puts rutile above anatase, and hcp Co above bcc.", "Nd is calculated as trivalent, with its 4f electrons held in the core, so their moment and levels are left out. Its PAW file is pslibrary's, regenerated with an added f projector that was set by agreement with VASP.", "r²SCAN puts the magnetic metals Cr, Fe and Co too low in energy beside many of their compounds, so one that has been made can seem unstable, most of all where that element is among its competing phases.", "r²SCAN can give a metal moments that are too large, or that the real one lacks, and can choose the wrong order."], "caution": "Some of these results are doubtful; see the notes after them.", "structure": {"cell": {"a": 4.12, "b": 17.057, "c": 4.04}, "sites": [["Nd", "4c", 0, 0.1042, 0.25], ["Fe", "4c", 0, 0.7495, 0.25], ["Si", "4c", 0, 0.318, 0.25], ["Si", "4c", 0, 0.4633, 0.25]], "relaxed_in": "r²SCAN", "starting_structure": "a measured one from the Crystallography Open Database"}, "values": {"neel_temperature_without_4f_moments_K": null, "mean_field_temperature_without_4f_moments_K": null, "curie_weiss_temperature_without_4f_moments_K": -479, "model_keeps_the_order": false, "magnon_bandwidth_meV": null, "mean_spins_with_what_they_induce_μB": {"Fe": 2.05}, "chief_couplings": [{"pair": "Fe–Fe", "distance_Å": 2.88, "neighbours": 2, "spins": "opposed", "J_meV": -90.2}, {"pair": "Fe–Fe", "distance_Å": 2.88, "neighbours": 2, "spins": "parallel", "J_meV": 56.0}, {"pair": "Fe–Fe", "distance_Å": 4.04, "neighbours": 2, "spins": "opposed", "J_meV": -7.2}, {"pair": "Fe–Fe", "distance_Å": 4.12, "neighbours": 2, "spins": "opposed", "J_meV": -9.3}, {"pair": "Fe–Fe", "distance_Å": 6.4, "neighbours": 4, "spins": "half opposed", "J_meV": {"from": -5.5, "to": -3.3}}, {"pair": "Fe–Fe", "distance_Å": 6.5, "neighbours": 1, "spins": "parallel", "J_meV": -4.8}, {"pair": "Fe–Fe", "distance_Å": 6.5, "neighbours": 1, "spins": "parallel", "J_meV": -3.1}, {"pair": "Fe–Fe", "distance_Å": 6.5, "neighbours": 2, "spins": "opposed", "J_meV": -1.6}, {"pair": "Fe–Fe", "distance_Å": 9.66, "neighbours": 12, "spins": "half opposed", "J_meV": {"from": -1.2, "to": 0.3}}]}, "ground_state": {"method": "r²SCAN", "program": "our DFT code", "energy_above_hull_meV_per_atom": 6, "magnetic_order_without_4f_moments": "antiferromagnetic"}, "repeats": [{"of": "the spins' linear response", "report": ["It gave no result. No other code that we have gives this response for a metal."]}], "notes_on_the_results": {"notes": ["With all its spins parallel, the crystal lies 4.0 meV per spin above this order in r²SCAN, which is far less than in the model. So its spins don't follow the model, and none of these values can be relied on.", "In this calculation it is a metal. The 4f spins of Nd are left out, since those electrons are held in the core. So these results are for the other spins alone. In the real crystal the 4f spins couple to those, which can change the order, its temperature and its magnons, most where the other spins' own couplings are weak.", "All of one atom's couplings add up to: Fe +325 meV. In such a sum each counts as positive where it favours this order. The model fades them out between 7 and 14 Å, and each sum is of the faded ones, though the chief couplings are given whole. Pairs that the crystal's symmetry relates have different couplings in this order, which no Heisenberg model on a rigid lattice would give. One cause may be that the order strains the cell, so that the pairs' lengths differ from those listed by up to 0.04 Å. The couplings are therefore averaged for all but the magnons, and then add up to: Fe +43.9 meV. In the model, parallel spins lie 84 meV per spin above this order, with the structure held.", "Cooled in UppASD, the model ends in another collinear order, 12 meV per spin below this order. That gain is 36.0% of the cooled state's energy. In that state the Fe–Fe pairs at 2.88 Å that are parallel in this order have a mean cosine of −1.00, and the Fe–Fe pairs at 4.12 Å that are opposed in this order have a mean cosine of +1.00.", "In a classical Monte Carlo (UppASD) the cooled state orders at 175 K, against 265 K in mean field. Since that state isn't the collinear order that was calculated, neither of its temperatures is given as a value. Couplings from small turns may not hold so far from the calculated order, so they suggest only that turning some spins would lower it.", "The remaining notes are on the crystal's structure and ground state.", "The crystal lies 6 meV per atom above another structure of this formula, one built by analogy with a form of SmFeSi₂, in space group P2_1/m.", "In its magnetic order, a distortion strains the crystal by up to 0.9%, which is averaged out in the structure that is given."]}, "run_times": {"this_property": ["Our DFT code, r²SCAN single point (16 atoms, 60 k-points, spin-polarised, light settings): 9 s on 16 vCPUs (AMD EPYC).", "Our DFT code, r²SCAN single point with exchange couplings (16 atoms, 360 k-points, spin-polarised): 75 min on 16 vCPUs (AMD EPYC).", "UppASD, classical Heisenberg Monte Carlo temperature scan with the model's ground state and spin waves (4 spins and 336 couplings per cell, supercells of some thousands of spins): 60 s on 16 vCPUs (AMD EPYC).", "Together these used 20 vCPU-hours."]}}